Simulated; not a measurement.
{"subject": "Segregation of As in place of Si to the (114)[1-10] symmetric tilt boundary of WSi2 (C11b)", "series": ["Guests in place of Si at the (114)[1-10] symmetric tilt boundary of WSi2 (C11b), in which the guest changes", "As in place of Si at the grain boundaries of WSi2 (C11b), in which the boundary changes"], "method": "Plane-wave PAW r²SCAN, at a cutoff of 390 eV, with no spin–orbit coupling, zero-point energy or entropy. The periodic cell has 144 sites and one guest for every 0.82 nm² of the boundary, 9.1 Å from its images. Its size is fixed, and its second boundary, whose atoms are held, is 12.0 Å away. The learned potential PET-MAD proposed forms at the boundary from 63 starts. r²SCAN relaxed 7 of those forms, mostly the likeliest to be lowest. The perfect crystal, in a cell of 81 sites, was searched likewise. Throughout, the perfect crystal included, the guest replaces one Si atom. It may prefer another sort of site, which isn't compared here. A guest beside a vacancy wasn't tried, and a large one may lie lower there. Relaxations ran to 0.015 eV/Å, looser than the program's default, on 4 k-points with a Gaussian smearing of 0.25 eV. Each energy is a single point on 29 k-points, at a smearing of 0.15 eV, with a search for lower electronic states, extrapolated to no smearing. In those the program solves a few k-points and interpolates to the rest, which isn't its default, and the search's trials take a coarser mesh. The other cells' meshes are about as dense. The other methods are such single points on r²SCAN's lowest structures, scaled to their own volume of WSi2: PBEsol (330 eV, lengths × 0.9988) and RPBE (330 eV, lengths × 1.011). Neighbours are an element's atoms up to 1.25 times as far as its nearest. A segregation energy is a form's energy less that of the guest's lowest form in the perfect crystal, so a negative one means that the boundary binds it. The perfect crystal's lowest form was also relaxed in r²SCAN in a cell of 432 sites. That changes its lowest energy by -0.05 eV in r²SCAN, -0.02 eV in PBEsol and -0.02 eV in RPBE, and the segregation energies count from there. Whether the guest would dissolve or precipitate isn't tested.", "known_errors": "In our tests on 6 cases in conducting compounds, twice the area moved the lowest segregation energy by 0.03 eV on average (3% of the mean size, and at most 0.05 eV), and the change in the work of separation by 0.02 eV on average (2% of the mean size, and at most 0.03 eV). Harder searches on other potentials found a form over 0.05 eV lower, in the bulk or at the boundary, in 1 of 20 random cases, and on the faces in 1 of 20. The wider cells were of NiAl, RuAl and TiN, the searches were in those, ZrN and TaN, and neither had a silicide or an antisite. In MoSi2 and WSi2 a defect's energy can converge slowly with the cell's size. So a weak binding's sign may differ at a lower coverage. ", "lab_check": "Too few measurements could be compared to pass or fail our segregation energies in conducting compounds. Against the only one, a loosely measured free energy in NiAl, r²SCAN bound the guest too strongly, by 438% of the measured size.", "clean_boundary": {"method": "r²SCAN", "crystal": "C11b", "disorientation_deg": 81.48, "energy_J_m2": 2.038, "excess_volume_A": 0.17, "work_of_separation_J_m2": 3.56, "roomiest_hole_radius_A": 2.04, "roomiest_hole_radius_in_the_bulk_A": 1.74, "repeat_in_coincidence_cells": 1, "found_by": "A search of 1,028 trials on interatomic potentials, ranked by the learned PET-MAD, varied the grains' slide, the boundary's number of atoms and its repeat, at the crystal's composition. r²SCAN relaxed the lowest candidates, and this is the lowest of those that ended soundly, or the simplest that ties with it. Another form lies within 3% of its energy."}, "in_the_perfect_crystal": [{"form": "in place of Si", "r²SCAN": {"site_without_the_guest": {"neighbours": "9 Si at a mean 2.88 Å and 5 W at a mean 2.61 Å", "Voronoi_volume_A3": 13.4}, "guest_to_neighbours_A": {"W": [2.61, 2.61, 2.61, 2.61, 2.62], "Si": [2.64, 2.68, 2.68, 2.68, 2.69, 3.22, 3.22, 3.23, 3.23]}, "guest_Voronoi_volume_A3": 13.9, "largest_move_of_the_host_A": 0.06, "guest_Bader_charge_e": -0.55}}], "at_the_boundary": [{"form": "in place of Si, 1.9 Å from the plane", "such_places_per_nm2": 3.68, "r²SCAN": {"site_without_the_guest": {"neighbours": "5 W at a mean 2.63 Å and 7 Si at a mean 2.86 Å", "Voronoi_volume_A3": 14.5}, "guest_to_neighbours_A": {"W": [2.5, 2.58, 2.6, 2.76, 2.76], "Si": [2.73, 2.77, 2.78, 2.79, 2.85, 3.23, 3.28, 3.33, 3.34, 3.39]}, "guest_Voronoi_volume_A3": 15.1, "largest_move_of_the_host_A": 0.07, "guest_Bader_charge_e": -0.55, "segregation_energy_eV": -0.63}}, {"form": "in place of Si, 1.1 Å from the plane (the roomiest site)", "such_places_per_nm2": 3.68, "r²SCAN": {"site_without_the_guest": {"neighbours": "3 Si at a mean 2.56 Å and 5 W at a mean 2.61 Å", "Voronoi_volume_A3": 14.6}, "guest_to_neighbours_A": {"Si": [2.39, 2.67, 2.83], "W": [2.59, 2.6, 2.6, 2.69, 2.72]}, "guest_Voronoi_volume_A3": 15.3, "largest_move_of_the_host_A": 0.14, "guest_Bader_charge_e": -0.71, "segregation_energy_eV": -0.61}}, {"form": "in place of Si, 1.7 Å from the plane", "such_places_per_nm2": 3.68, "r²SCAN": {"site_without_the_guest": {"neighbours": "6 Si at a mean 2.62 Å and 4 W at a mean 2.60 Å", "Voronoi_volume_A3": 13.4}, "guest_to_neighbours_A": {"Si": [2.45, 2.64, 2.69, 2.69, 2.82, 2.83], "W": [2.53, 2.57, 2.62, 2.76]}, "guest_Voronoi_volume_A3": 14.3, "largest_move_of_the_host_A": 0.14, "guest_Bader_charge_e": -0.66, "segregation_energy_eV": -0.34}}, {"form": "in place of Si, 0.2 Å from the plane", "such_places_per_nm2": 3.68, "r²SCAN": {"site_without_the_guest": {"neighbours": "5 Si at a mean 2.51 Å and 4 W at a mean 2.65 Å", "Voronoi_volume_A3": 13.5}, "guest_to_neighbours_A": {"Si": [2.37, 2.39, 2.64, 2.7, 2.87], "W": [2.45, 2.57, 2.75, 2.84]}, "guest_Voronoi_volume_A3": 14.3, "largest_move_of_the_host_A": 0.16, "guest_Bader_charge_e": -0.75, "segregation_energy_eV": -0.24}}, {"form": "in place of Si, 3.5 Å from the plane", "such_places_per_nm2": 3.68, "r²SCAN": {"site_without_the_guest": {"neighbours": "5 Si at a mean 2.59 Å and 5 W at a mean 2.61 Å", "Voronoi_volume_A3": 13.3}, "guest_to_neighbours_A": {"W": [2.57, 2.61, 2.62, 2.64, 2.64], "Si": [2.61, 2.63, 2.66, 2.68, 2.69, 3.21, 3.22, 3.23]}, "guest_Voronoi_volume_A3": 13.8, "largest_move_of_the_host_A": 0.08, "guest_Bader_charge_e": -0.57, "segregation_energy_eV": -0.2}}, {"form": "in place of Si, 0.7 Å from the plane", "such_places_per_nm2": 3.68, "r²SCAN": {"site_without_the_guest": {"neighbours": "6 Si at a mean 2.59 Å and 4 W at a mean 2.60 Å", "Voronoi_volume_A3": 13.3}, "guest_to_neighbours_A": {"Si": [2.42, 2.46, 2.6, 2.65, 2.86, 2.95], "W": [2.51, 2.53, 2.65, 2.76]}, "guest_Voronoi_volume_A3": 14.1, "largest_move_of_the_host_A": 0.17, "guest_Bader_charge_e": -0.7, "segregation_energy_eV": -0.14}}, {"form": "in place of Si, 1.6 Å from the plane (the tightest site)", "such_places_per_nm2": 3.68, "r²SCAN": {"site_without_the_guest": {"neighbours": "4 Si at a mean 2.48 Å and 5 W at a mean 2.61 Å", "Voronoi_volume_A3": 13.1}, "guest_to_neighbours_A": {"Si": [2.39, 2.44, 2.62, 2.72, 2.99], "W": [2.59, 2.59, 2.61, 2.63, 2.71]}, "guest_Voronoi_volume_A3": 13.7, "largest_move_of_the_host_A": 0.09, "guest_Bader_charge_e": -0.72, "segregation_energy_eV": 0.08}}], "lowest_form": {"segregation_energy_eV": {"r²SCAN": -0.63, "PBEsol": -0.58, "RPBE": -0.59}, "agreement": "The methods agree on the sign. In r²SCAN, PBEsol and RPBE the boundary binds the guest. They span 0.05 eV, or 8% of the largest."}, "cohesion": {"method": "The cell is parted at the weakest cut that was found for the clean boundary (others may be as weak) by 13 Å of vacuum, with a dipole correction, and relaxed. The change in the work of separation is the guest's energy on the faces less that in its lowest form at the boundary (Rice and Wang's measure), so a positive one strengthens it and a negative one embrittles it. This is ideal brittle parting, with no plasticity, and it matters only as far as the guest gathers there. r²SCAN relaxed 4 of the potential's forms on the faces.", "lab_check": "Too few measurements could be compared to pass or fail our changes to cohesion in conducting compounds. r²SCAN had the right sign for 0 of 2 guests that mechanical tests find to strengthen NiAl's boundaries, or for 2 of 2 with the guest left where the cut finds it. No other compound was checked.", "with_the_guest_in_its_lowest_form_on_or_just_under_either_face": {"form": "in place of Si, in the outermost plane of a face that ends in Si", "r²SCAN": {"site_without_the_guest": {"neighbours": "1 Si at a mean 2.32 Å and 3 W at a mean 2.58 Å"}, "guest_to_neighbours_A": {"Si": [2.37], "W": [2.56, 2.56, 2.82]}, "largest_move_of_the_host_A": 0.02, "guest_Bader_charge_e": -0.63, "change_in_work_function_eV": -0.08, "segregation_energy_eV": -2.02}, "change_in_work_of_separation_eV_per_guest": {"r²SCAN": -1.38, "PBEsol": -1.31, "RPBE": -1.36}, "at_this_coverage": {"r²SCAN": {"J_m2": -0.27, "percent_of_the_clean_work": -7.6}}, "agreement": "The methods agree on the sign. In r²SCAN, PBEsol and RPBE it lowers the work of separation of the boundary. They span 0.07 eV, or 5% of the largest."}, "with_the_guest_left_where_that_cut_finds_it": {"form": "1.5 Å beyond the outermost plane of a face that ends in Si, with one Si site left empty on the other face", "r²SCAN": {"site_without_the_guest": {"neighbours": "1 Si at a mean 2.32 Å and 3 W at a mean 2.58 Å"}, "guest_to_neighbours_A": {"Si": [2.26], "W": [2.49]}, "largest_move_of_the_host_A": 0.21, "guest_Bader_charge_e": -0.58, "change_in_work_function_eV": 0.17, "segregation_energy_eV": -0.98}, "change_in_work_of_separation_eV_per_guest": {"r²SCAN": -0.35, "PBEsol": -0.14, "RPBE": -0.44}, "at_this_coverage": {"r²SCAN": {"J_m2": -0.07, "percent_of_the_clean_work": -1.9}}, "agreement": "The methods agree on the sign. In r²SCAN, PBEsol and RPBE it lowers the work of this parting, which isn't the easiest. They span 0.30 eV, or 68% of the largest."}}, "structure": {"about": "The lowest form at the boundary, relaxed in r²SCAN, in Å, from the guest outwards. The boundary is normal to z.", "cell": [[6.813, -5.988, 0.0], [6.813, 5.988, 0.0], [0.0, 0.0, 24.01]], "atoms": "As 0.00 0.00 0.00; W -2.25 -0.75 0.78; W 2.34 -0.75 0.78; W -0.06 -2.51 -0.69; Si -0.02 2.72 0.27; W -0.51 1.16 2.45; W -0.02 1.76 -2.13; Si 2.32 0.92 -1.20; Si -2.33 0.92 -1.20; Si -0.02 -0.80 -2.67; Si 1.95 1.70 1.20; Si 2.24 -1.63 -1.66; Si -2.31 -1.63 -1.66; Si -0.81 -1.36 2.93; Si -2.63 1.68 1.19; Si 1.11 -2.42 2.10; Si 2.23 -3.31 0.25; Si -2.31 -3.31 0.25; W 2.22 3.49 -0.68; W -2.32 3.49 -0.67; W 2.25 0.06 -3.64; W 1.53 -0.61 3.96; W -2.29 0.06 -3.63; Si -1.20 3.57 2.08; Si 1.64 1.92 3.55; Si -0.34 -4.30 1.19; Si -4.55 0.02 -0.05; Si 4.56 0.03 -0.05; Si -0.02 -3.36 -3.12; Si 2.24 2.63 -3.11; Si -0.04 4.36 -1.65; Si -2.29 2.63 -3.11; Si -0.02 0.90 -4.60; Si -3.46 -2.43 2.09; W 4.08 1.14 2.42; Si 3.72 -1.36 2.92; Si -2.88 1.91 3.56; Si -0.70 0.24 4.92; W -3.02 -0.61 3.96; Si -0.01 -5.08 -1.19; Si 4.52 -0.78 -2.63; W 0.05 5.24 0.78; Si -0.65 2.82 4.45; W 4.53 1.77 -2.14; Si -4.57 -0.78 -2.63; Si 2.25 -2.52 -4.13; W -4.57 1.77 -2.14; Si -2.29 -2.51 -4.13; W -0.02 -1.66 -5.11; Si -0.02 3.47 -4.12; Si -0.61 -4.07 3.55; Si 1.45 4.63 2.92; W -5.01 1.15 2.42; Si 1.63 -3.17 4.45; W -0.68 -2.33 5.41; Si -2.91 -3.17 4.44; Si 3.84 0.23 4.92; Si 1.57 1.08 5.95; Si 2.24 1.76 -5.62; Si -2.30 1.76 -5.62; Si 4.52 0.90 -4.61; Si 2.25 -0.79 -6.07; Si -2.29 -0.79 -6.07; Si -4.57 0.90 -4.61; W 1.59 3.66 5.41; Si -2.97 1.07 5.95; Si 1.58 -1.48 6.39; W -0.02 -5.93 -3.64; W 4.52 -1.66 -5.10; Si -0.03 -4.23 -5.62; W 3.86 -2.33 5.41; W -4.56 -1.66 -5.10; W -0.03 2.61 -6.59; Si -0.01 0.04 -7.09; Si -5.24 0.23 4.91; Si -2.96 -1.48 6.40; W -0.70 1.94 6.91; W 6.07 -0.61 3.96; Si -0.70 -0.62 7.41; Si -0.70 -4.91 5.94; W 2.24 -3.38 -6.60; W -2.30 -3.38 -6.60; Si -0.69 4.51 6.40; Si -0.02 5.19 -6.07; Si -0.07 -2.54 -7.58; W 3.84 1.94 6.90; W 1.57 -4.04 6.90; Si 3.85 -0.62 7.41; W -2.24 0.89 -8.05; Si 4.53 0.04 -7.09; W 2.30 0.89 -8.05; Si -4.55 0.04 -7.09; Si 1.57 2.79 7.89; W 1.57 0.22 8.37; Si -0.70 -3.19 7.88; Si 2.20 3.45 -7.57; Si -2.34 3.45 -7.57; Si -2.97 2.79 7.89; W -2.97 0.22 8.37; Si 2.18 -1.64 -8.46; Si -2.36 -1.64 -8.46; Si -5.24 -0.62 7.41; Si 0.10 1.64 -9.08; Si 1.57 -2.35 8.90; Si -0.70 1.06 9.38; Si -0.09 4.35 -8.46; W 0.03 -5.10 -8.05; W -0.22 -0.86 -9.57; Si -0.70 3.64 8.90; Si -2.97 -2.35 8.90; W -0.70 -1.49 9.87; Si 3.85 1.06 9.38; Si -4.44 1.64 -9.08; Si 4.64 1.64 -9.08; W 6.11 0.22 8.37; Si -1.78 2.71 -9.96; Si 0.49 -3.28 -9.96; W 4.32 -0.86 -9.57; Si 1.58 1.90 10.36; Si 2.76 2.71 -9.96; W 3.84 -1.49 9.87; W -4.76 -0.86 -9.57; Si -5.24 1.06 9.38; Si -2.96 1.90 10.36; Si 1.55 -0.63 10.82; W 1.57 4.50 9.87; Si 1.92 -1.38 -10.82; Si -0.69 -4.08 10.36; Si -2.62 -1.38 -10.82; Si -2.99 -0.63 10.82; W 1.49 1.04 -11.22; W -3.05 1.04 -11.22; W -0.66 2.78 11.34; Si -0.35 4.61 -10.82; W 1.61 -3.21 11.34; Si -0.73 0.25 11.96; Si -0.68 -2.39 -11.76; W -2.94 -3.21 11.34; W -0.78 -4.95 -11.22; Si 1.59 3.60 -11.76; Si 6.09 -0.63 10.82; Si 3.81 0.25 11.96; Si 3.86 -2.39 -11.76; Si -5.27 0.25 11.96"}, "run_times": ["relaxations with the learned potential PET-MAD, which propose the guest's sites, 3 runs (81 to 144 atoms): 41 to 269 s each on 16 vCPUs (AMD EPYC, Intel Xeon).", "r²SCAN relaxation, 19 runs (81 to 144 atoms): 53 to 625 s each on 8 vCPUs (AMD EPYC, Intel Xeon).", "r²SCAN single point, with a search for lower electronic states, in the DFT code, 4 runs (81 atoms): 210 to 336 s each on 8 vCPUs (AMD EPYC, Intel Xeon).", "PBEsol stresses of the perfect crystal, for its lattice, in the DFT code (3 atoms): 22 s on 16 vCPUs (AMD EPYC).", "PBEsol single point, with a search for lower electronic states, in the DFT code, 4 runs (81 atoms): 87 to 161 s each on 8 vCPUs (AMD EPYC).", "RPBE stresses of the perfect crystal, for its lattice, in the DFT code (3 atoms): 25 s on 16 vCPUs (AMD EPYC).", "RPBE single point, with a search for lower electronic states, in the DFT code, 4 runs (81 atoms): 103 to 179 s each on 8 vCPUs (AMD EPYC, Intel Xeon).", "r²SCAN single point, with a search for lower electronic states, in the DFT code, 2 runs (144 atoms): 22 to 40 s each on one H200.", "r²SCAN single point, with a search for lower electronic states, in the DFT code, 9 runs (144 atoms): 269 to 831 s each on 16 vCPUs (AMD EPYC, Intel Xeon).", "PBEsol single point, with a search for lower electronic states, in the DFT code, 2 runs (144 atoms): 186 to 206 s each on 16 vCPUs (AMD EPYC, Intel Xeon).", "RPBE single point, with a search for lower electronic states, in the DFT code, 2 runs (144 atoms): 135 to 271 s each on 16 vCPUs (AMD EPYC).", "PBEsol single point, with a search for lower electronic states, in the DFT code, 2 runs (144 atoms): 20 s each on one H200.", "RPBE single point, with a search for lower electronic states, in the DFT code, 2 runs (144 atoms): 20 to 21 s each on one H200.", "PBEsol single point, with a search for lower electronic states, in the DFT code, 3 runs (144 to 432 atoms): 25 to 36 s each on one H100.", "RPBE single point, with a search for lower electronic states, in the DFT code, 3 runs (144 to 432 atoms): 24 to 31 s each on one H100.", "r²SCAN relaxation (432 atoms): 15 s on one H100.", "r²SCAN single point, with a search for lower electronic states, in the DFT code, 2 runs (432 atoms): 49 to 60 s each on one H100."]}